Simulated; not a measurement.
{"formula": "Hf3CuZn2", "space_group": "P4/mmm", "property": "magnetic ground state among collinear orders", "method": {"name": "r²SCAN", "program": "dft", "known_error": "On metals with no moment on V to Ni or in an f shell in our tests, it told rightly whether a magnet has a net moment or is an antiferromagnet in 4 of 7, gave moments to 7 of 18 that have no magnetic order, and made weak magnets' moments several times too large. Its competing phases and elements may have used any of our builds. Put on one zero, their energies agreed within 0.13 meV per atom in nine of ten, but about one magnetic run in fifty ended in another state."}, "notes": ["The moments are spins alone, and a site's is that within a sphere whose radius is about 0.4 of its atom's shortest bond.", "A label such as Hf2 counts that element's sites, in the structure's order.", "The values with spin–orbit coupling rest on a further run, with no atom moved and the spins started along c. All the others leave it out."], "caution": "Some of these results are doubtful; see the notes after them.", "structure": {"cell": {"a": 3.269, "c": 9.752}, "sites": [["Hf", "1a", 0, 0, 0], ["Hf", "2g", 0, 0, 0.3387], ["Cu", "1d", 0.5, 0.5, 0.5], ["Zn", "2h", 0.5, 0.5, 0.1689]], "relaxed_in": "r²SCAN", "starting_structure": "a calculated one from the Alexandria database"}, "values": {"magnetic_order": "ferromagnetic", "kind_of_order_is_decided_in_this_method": false, "net_moment_μB_per_formula_unit": 0.72, "magnetisation_T": 0.081, "site_moments_μB": {"Hf2": 0.19, "Cu": 0.08}, "spin_polarisation_at_fermi_level_percent": -41, "with_spin_orbit": {"sizes_of_spin_moments_μB": {"Hf": {"from": 0.04, "to": 0.16}}, "net_spin_moment_μB_per_formula_unit": 0.59}, "without_it_on_the_same_k_points": {"sizes_of_spin_moments_μB": {"Hf": 0.11}, "net_spin_moment_μB_per_formula_unit": 0.49}, "list_of_orders": [{"order": "parallel spins", "energy_meV_per_magnetic_atom": 0}, {"order": "spins opposed in all of the Hf2–Hf2 pairs at 6.61 Å", "energy_meV_per_magnetic_atom": 1.1}, {"order": "no moments", "energy_meV_per_magnetic_atom": 4.8}]}, "ground_state": {"method": "r²SCAN", "program": "dft", "energy_above_hull_meV_per_atom": 54}, "notes_on_the_results": {"notes": ["By their coarse meshes of k-points, the list's energies can be several meV off.", "The polarisation is averaged over about 0.1 eV, and is negative since it favours the minority spin.", "The magnetic order is undecided, since the lowest states are too close to rank with confidence. One of them has opposed spins and no net moment, and the values are for another. DFT often gives a metal weak moments that the real one lacks, so this one's may not be real.", "No state is clearly lower than this one, of those found from 13 collinear starts. The list's distances and energies, per magnetic atom, are from rougher runs with fewer k-points, on the structure relaxed from parallel spins. With the two compared states relaxed and with the full k-points, the best other state lies 0.1 meV per magnetic atom lower. That is so slight that parallel spins are shown by convention. One rougher run, whose opposed spins are slight within the atomic spheres, ended 3.3 meV per magnetic atom above parallel spins, and isn't counted among the other states. The atoms that count as magnetic here are 2/3 of the Hf.", "Its states at the Fermi level have no value with spin–orbit coupling, since the ground state and the further runs with it and without it don't all have the same net moment, which may or may not be the coupling's doing."]}}